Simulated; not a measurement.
{"formula": "CoNi14Ir", "space_group": "Amm2", "property": "magnetic ground state among collinear orders", "method": {"name": "r²SCAN", "program": "dft", "known_error": "On metals of V to Ni other than oxides and halides in our tests, it told rightly whether a magnet has a net moment or is an antiferromagnet in 82 of 96, made strong magnets' net moments 14% too large on average, and gave moments to 13 of 22 that have no magnetic order. Its competing phases and elements may have used any of our builds. Put on one zero, their energies agreed within 0.13 meV per atom in nine of ten, but about one magnetic run in fifty ended in another state."}, "notes": ["The moments are spins alone, and a site's is that within a sphere whose radius is about 0.4 of its atom's shortest bond.", "A label such as Ni1 counts that element's sites, in the structure's order.", "The values with spin–orbit coupling rest on a further run, with no atom moved and the spins started along c. All the others leave it out.", "Moments that are too large can reverse the polarisation's sign, as they do in iron.", "r²SCAN puts the magnetic metals Cr, Fe and Co too low in energy beside many of their compounds, so one that has been made can seem unstable, most of all where that element is among its competing phases.", "In our tests r²SCAN made most magnetic metals' net moments too large, a few by over half. A weak moment can be several times too large, and even a large one may not be real."], "caution": "Some of these results are doubtful; see the notes after them.", "values": {"magnetic_order": "ferromagnetic", "kind_of_order_is_decided_in_this_method": true, "net_moment_μB_per_formula_unit": 12.9, "magnetisation_T": 0.87, "site_moments_μB": {"Co": 2.03, "Ni1": 0.72, "Ni2": 0.78, "Ni3": 0.88, "Ni4": 0.8, "Ni5": 0.77, "Ni6": 0.83, "Ni7": 0.8, "Ir": 0.68}, "spin_polarisation_at_fermi_level_percent": -73, "with_spin_orbit": {"sizes_of_spin_moments_μB": {"Co": 2.04, "Ni": {"from": 0.73, "to": 0.89}, "Ir": 0.7}, "net_spin_moment_μB_per_formula_unit": 13.15}, "without_it_on_the_same_k_points": {"sizes_of_spin_moments_μB": {"Co": 2.05, "Ni": {"from": 0.73, "to": 0.89}, "Ir": 0.73}, "net_spin_moment_μB_per_formula_unit": 13.28}, "list_of_orders": [{"order": "parallel spins", "energy_meV_per_magnetic_atom": 0}, {"order": "Co opposed to Ni (spins opposed in none of the Ni1–Ni4 pairs at 2.45 Å, none of the Ni6–Ni7 pairs at 2.47 Å and all of the Co–Ni5 pairs at 2.47 Å) (1.1 μB on Co)", "energy_meV_per_magnetic_atom": 47}, {"order": "spins opposed in all of the Ni1–Ni4 pairs at 2.45 Å, none of the Ni6–Ni7 pairs at 2.47 Å and all of the Co–Ni5 pairs at 2.47 Å (0.3 to 0.8 μB on Ni)", "energy_meV_per_magnetic_atom": 64}]}, "structure": {"cell": {"a": 8.119, "b": 4.961, "c": 8.628}, "sites": [["Co", "2a", 0, 0, 0], ["Ni", "2b", 0.5, 0, 0.1676], ["Ni", "2b", 0.5, 0, 0.6686], ["Ni", "4c", 0.2502, 0, 0.8343], ["Ni", "4c", 0.2538, 0, 0.3328], ["Ni", "4d", 0, 0.2488, 0.2482], ["Ni", "4e", 0.5, 0.2497, 0.9174], ["Ni", "8f", 0.2529, 0.2472, 0.0843], ["Ir", "2a", 0, 0, 0.4984]], "relaxed_in": "r²SCAN", "starting_structure": "a calculated one from the Alexandria database"}, "ground_state": {"method": "r²SCAN", "program": "dft", "energy_above_hull_meV_per_atom": 22}, "notes_on_the_results": {"notes": ["By their coarse meshes of k-points, the list's energies can be several meV off.", "The polarisation is averaged over about 0.1 eV, and is negative since it favours the minority spin.", "This is the lowest state found from 57 collinear starts. The list's distances and energies, per Co or Ni atom, are from rougher runs with fewer k-points, on the structure relaxed from parallel spins. With the two compared states relaxed and with the full k-points, the best other state (spins opposed in none of the Ni1–Ni4 pairs at 2.45 Å, none of Ni6–Ni7 at 2.47 Å and all of Co–Ni5 at 2.47 Å) lies 46 meV per Co or Ni atom higher. The list leaves out further states, from +65 up."]}}